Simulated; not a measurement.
{"formula": "CmCl5", "space_group": "P-1", "property": "band gap", "method": {"name": "HSE06, without phonons or spin–orbit coupling, but for the values that name the coupling", "program": "dft", "known_error": "We have no test on such magnets, and in our tests on four magnetic dioxides of actinides HSE06 missed the measured gap by 0.3 eV on average."}, "notes": ["Whether the gap is direct is judged in the zone of the magnetic cell, which is twice as large as the crystal's primitive cell and folds its bands.", "That is with the moments along c, and is only an estimate, since a magnet's band edges may be other states in the two methods.", "The remaining notes are on the crystal's structure and ground state.", "Rough estimates, from structures that learned potentials relaxed, put some other structures of this formula higher, and DFT didn't calculate them.", "Nearly all the compounds of Cm from which the hull is built are copies of like elements' compounds, so a missing competing phase is likelier than usual.", "A partly filled 5f shell has several states in r²SCAN, and a calculation can end in one that is up to 0.1 eV per atom above the lowest, with another gap and another ranking of the magnetic orders.", "The ground state's moments on curium are the spins alone, without the orbital moments that spin–orbit coupling brings. The real moments on curium, and their order, may be quite different, or they may vanish.", "r²SCAN puts the filled 5f levels of curium too high and the empty ones too low, so the real gap may be much wider than r²SCAN's, as it was by 1.5 to 2 eV in our tests of three dioxides.", "r²SCAN+rVV10 can choose the wrong magnetic order, or give one to a crystal that really has none."], "structure": {"cell": {"a": 4.07, "b": 5.383, "c": 8.12, "alpha": 94.5, "beta": 96.62, "gamma": 90.44}, "sites": [["Cm", "1a", 0, 0, 0], ["Cl", "1c", 0, 0.5, 0], ["Cl", "2i", 0.1148, 0.3631, 0.5599], ["Cl", "2i", 0.4494, 0.9658, 0.7761]], "relaxed_in": "r²SCAN+rVV10", "starting_structure": "a guess, made by putting other elements into another crystal's structure, with its cell estimated from like compounds, by learned potentials and a fit to DFT's volumes"}, "values": {"band_gap_eV": 4.41, "gap_type": "indirect", "least_direct_gap_eV": 4.48, "band_gap_with_spin_orbit_eV": 4.35}, "ground_state": {"method": "r²SCAN+rVV10", "program": "dft", "energy_above_hull_meV_per_atom": 88, "band_gap_eV": 3.15, "band_gap_with_spin_orbit_eV": 3.09, "magnetic_order": "antiferromagnetic"}, "notes_on_the_results": {"notes": ["The gap with spin–orbit coupling is HSE06's, less the 0.06 eV that the coupling takes from the gap in r²SCAN+rVV10 on this structure."]}, "run_times": {"this_property": ["HSE06 single point with band energies (12 atoms, 18 k-points, bands at 9 k-points, spin-polarised): 5.8 min on 16 vCPUs (Intel Xeon).", "PBEsol+U single point (12 atoms, 12 k-points, spin-polarised): 16 s on 4 vCPUs (Intel Xeon).", "HSE06 single point (12 atoms, 18 k-points, spin-polarised): 2.0 min on 16 vCPUs (Intel Xeon).", "Together these used 2.1 vCPU-hours."]}}